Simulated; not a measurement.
{"formula": "LaMgPtZn2", "space_group": "Imm2", "property": "relaxed structure and formation energy", "method": {"name": "r²SCAN", "program": "our DFT code", "known_error": "On alloys and other crystals with few anions or none in our tests, it missed measured formation enthalpies by 0.05 eV per atom and volumes by 1.5% on average. Its competing phases and elements may have used any of our builds. Put on one zero, their energies agreed within 0.13 meV per atom in nine of ten, but about one magnetic run in fifty ended in another state."}, "notes": ["A learned potential took the relaxation's first steps, and DFT finished it. No distortion of lower symmetry was looked for, except any that an order of spins or orbitals brings, so the crystal may be unstable against one.", "The values with spin–orbit coupling rest on a further run, with no atom moved. All the others leave it out. In our tests on six compounds, our DFT code and VASP differed by 0.01 eV per atom on average in the coupling's effect on the formation energy.", "The hull is built from a list of measured and predicted phases of these elements, in the same method. Most of those were relaxed by a learned potential and then loosely by DFT, which in a few left the potential's cell as it was.", "In our tests the cohesive energies of 22 transition metals missed by 0.4 eV per atom on average, and a compound carries its elements' errors in proportion.", "The states at the Fermi level are averaged over about 0.1 eV.", "A label such as Zn1 counts that element's sites, in the structure's order.", "The formation energy is relative to double hcp La, hcp Mg, fcc Pt and hcp Zn.", "Our list of phases has no other structure of this formula, so none was compared."], "structure": {"cell": {"a": 4.05, "b": 4.139, "c": 12.227}, "sites": [["La", "2a", 0, 0, 0], ["Mg", "2b", 0, 0.5, 0.2389], ["Pt", "2a", 0, 0, 0.5942], ["Zn", "2a", 0, 0, 0.382], ["Zn", "2b", 0, 0.5, 0.7409]], "relaxed_in": "r²SCAN", "before_relaxation": {"source": "a calculated one from the Alexandria database", "space_group": "Imm2", "cell": {"a": 3.962, "b": 4.255, "c": 12.428}, "sites": [["La", "2a", 0, 0, 0], ["Mg", "2b", 0, 0.5, 0.2384], ["Pt", "2a", 0, 0, 0.5891], ["Zn", "2a", 0, 0, 0.3787], ["Zn", "2b", 0, 0.5, 0.7326]]}}, "values": {"formation_energy_eV_per_atom": -0.639, "energy_above_hull_meV_per_atom": 43, "cohesive_energy_eV_per_atom": 3.49, "band_gap_eV": 0.0, "states_at_fermi_level_per_eV_per_atom": 0.56, "unenhanced_sommerfeld_coefficient_mJ_per_K2_per_mol_of_atoms": 1.33, "density_g_per_cm3": 7.92, "volume_Å3_per_atom": 20.5, "magnetic_order": "none", "formation_energy_with_spin_orbit_eV_per_atom": -0.627, "band_gap_with_spin_orbit_eV": 0.0, "states_at_fermi_level_with_spin_orbit_per_eV_per_atom": 0.57, "dimensions_of_bonding": 3, "is_polar": true, "nearest_neighbours_Å": {"Pt–Zn": 2.59, "Zn–Zn": 2.66, "Mg–Pt": 2.69, "La–Pt": 3.12}, "neighbours": {"La": "4 Pt at 3.12 Å, 6 Zn (4 at 3.24 and 2 at 3.57 Å) and 2 Mg at 3.58 Å", "Mg": "2 Pt at 2.69 Å, 6 Zn (2 at 2.71 and 4 at 2.90 Å) and 2 La at 3.58 Å", "Pt": "3 Zn (1 at 2.59 and 2 at 2.74 Å), 2 Mg at 2.69 Å and 4 La at 3.12 Å", "Zn1": "1 Pt at 2.59 Å, 2 Zn at 2.66 Å, 2 Mg at 2.71 Å and 4 La at 3.24 Å", "Zn2": "2 Zn at 2.66 Å, 2 Pt at 2.74 Å, 4 Mg at 2.90 Å and 2 La at 3.57 Å"}, "lowest_mixture_of_other_formulas": [{"formula": "LaZn4", "space_group": "Cmcm", "share_of_atoms": 0.4, "formation_energy_eV_per_atom": -0.372, "structure_is_from": "the Materials Project"}, {"formula": "LaMg5Pt3", "space_group": "Pnma", "share_of_atoms": 0.36, "formation_energy_eV_per_atom": -0.831, "structure_is_by_analogy": true}, {"formula": "LaPtZn", "space_group": "Pnma", "share_of_atoms": 0.24, "formation_energy_eV_per_atom": -0.972, "structure_is_by_analogy": true}], "energy_above_that_mixture_meV_per_atom": 43}, "notes_on_the_results": {"notes": ["No lower state came from starting with parallel or opposed spins."]}, "run_times": {"relaxation_and_ground_state": ["The learned potential PET-MAD, first guess at the structure, which DFT may not use (5 atoms): 16 s on 4 vCPUs (AMD EPYC).", "Our DFT code, r²SCAN single point, 7 runs: from 8 s (5 atoms, 288 k-points, light settings) to 26 s (10 atoms, 144 k-points, spin-polarised, light settings) on 4 vCPUs (AMD EPYC), summing to 1.7 min.", "Our DFT code, r²SCAN single point, 3 runs (10 atoms, 144 k-points, spin-polarised, light settings): 13 to 16 s each on 16 vCPUs (AMD EPYC), summing to 44 s.", "Our DFT code, r²SCAN relaxation (5 atoms, 392 k-points, 5 steps): 19 s on 4 vCPUs (AMD EPYC).", "Our DFT code, r²SCAN relaxation (5 atoms, 864 k-points, 5 steps): 15 s on 16 vCPUs (AMD EPYC).", "Our DFT code, r²SCAN single point with band energies (5 atoms, 480 k-points, bands at 331 k-points): 27 s on 4 vCPUs (AMD EPYC).", "Our DFT code, r²SCAN single point with density of states (5 atoms, 243 k-points, 1,944-point k-mesh for the density of states): 17 s on 4 vCPUs (AMD EPYC).", "Our DFT code, r²SCAN+SOC single point with density of states (5 atoms, 243 k-points, 1,944-point k-mesh for the density of states): 27 s on 16 vCPUs (AMD EPYC).", "Together these used 35 vCPU-minutes."]}}